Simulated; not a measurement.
{"material": "amorphous SiO₂/largely crystalline HfO₂ with an oxide layer of 75% Tc and 25% Na", "family": "dipole layers between amorphous silica and largely crystalline hafnia", "design": {"dopant": "Na", "codopant": "Tc", "share": 75}, "added_cations_1e14_per_cm2": {"Na": 1.81, "Tc": 5.44}, "method": "Learned potentials made this structure. NEP89 quenched the two films, and PET-MAD relaxed them, and then, with every mass set to 25 u, melted the middle of the stack at 5000 K, held it at 3200 K for 4.5 ps, cooled it to 1400 K in 9 ps and then to 100 K, and relaxed it. r²SCAN at 500 eV (PAW, Γ point, dipole correction) then relaxed it for up to 12 steps, towards 0.12 eV/Å. Atoms tagged 0 stayed where the potentials put them, and those tagged 2 moved as one body. The undoped stacks' and crystalline oxides' values were calculated beforehand in the DFT code, with the same PAW files. A threshold shift is the vacuum step of a blank, which is the same stack with a layer of HfO₂, less this stack's. In trials with Tc alone, no chain of bonds joined the silica to the hafnia in 8 of 11 cells. The shift of such a cell is that of two separate faces with the oxide between them, and not of a bonded gate stack.", "check_against_measurements": "This method missed its check: for six elements, differences between mean shifts were 0.32 V off, where 0.25 was allowed and predicting no change gives 0.44. That supports a large change's direction, and not its size. The other quantities are unchecked. No measured shift was compared for Na. No measured shift was compared for Tc.", "limits": "There is no silicon channel, gate metal or fixed charge, and the layer was put at the interface by hand. The potentials have no explicit long-range electrostatics. PET-MAD's energies favour large dipoles more than r²SCAN's do, so it probably exaggerates differences between layers. The slab's free faces can set its gap. The melt's height is fixed by an assumed volume for each oxide, which the added thickness mostly repeats.", "note": "This is one small glass. Its step scatters from glass to glass by 0.6 to 1.2 V, depending on the layer, so only the mean of many is a prediction. A state's shares are as the DFT code divides it among the atoms, and another division would give other shares.", "zero_of_the_shifts": "The blank only adds HfO₂ to HfO₂, which should shift nothing, yet its vacuum step lies 0.26 ± 0.05 V from that of the stack with no layer, for an unknown cause. So the zero of these shifts is unsure by about that much, and those from the blank were mostly more negative than the measured ones.", "left_out_of_the_mean_because": "the gap was under 0.2 eV", "r2SCAN": {"vacuum_step_hafnia_less_silica_eV": -1.788, "slab_gap_eV": 0.053, "highest_filled_state_shares": {"Si": 0.05, "O": 0.93, "Hf": 0.0, "Tc": 0.01, "Na": 0.01}, "lowest_empty_state_shares": {"Si": 0.0, "O": 0.48, "Hf": 0.02, "Tc": 0.5, "Na": 0.0}, "threshold_shift_V": 0.826, "largest_force_left_eV_per_angstrom": 0.218, "dopants": {"Na": {"effective_coordination_number": 3.39, "oxygen_bond_angstrom": 2.34, "share_of_its_oxygens_on_Si": 0.22, "share_of_its_oxygens_on_Hf": 0.33}, "Tc": {"effective_coordination_number": 4.15, "oxygen_bond_angstrom": 1.74, "share_of_its_oxygens_on_Si": 0.04, "share_of_its_oxygens_on_Hf": 0.48}}, "Si_O_Si_bridges": 47, "oxygens_on_one_Si": 2, "O_O_bonds": 0}, "structure_from_the_learned_potentials": {"cell_angstrom": [10.5, 10.5, 31.0], "elements": "Si O Si O O Si Si O Si O O O O Si O Si O O O O Si O Si O O Si Si Si O O O O Si O O Si O O O Si O O O Si O Si O O O O O O O Si Si O O O O O O O Si Si Si O Si O O Si O O Hf Hf Hf Hf Hf O O O Hf Hf O Hf Hf O O O O O O Hf O O O O O O Hf Hf O Hf O O O O O O Hf O O O Hf O Hf O Hf Hf O O O O O Hf O Hf O O O O O Hf Hf O Hf Hf O O O O O O O O O Tc Na O O O O O Tc Tc O Tc O O O O Tc O O O O O Tc O O Na O O O O", "tags": "111100101001000000000101111000010101001010100010101100110001111111110011222122222111221121121212111112121112121222121121221212121221122121112122111111111111111111111111111111", "positions_angstrom": [[7.534, 4.934, 8.862], [4.603, 1.995, 12.215], [0.932, 0.376, 11.568], [7.542, 2.397, 12.344], [0.617, 8.298, 5.603], [5.634, 7.336, 8.283], [7.766, 6.78, 12.459], [6.863, 6.361, 8.733], [2.366, 8.306, 11.492], [8.092, 10.269, 7.679], [0.619, 5.64, 5.739], [5.175, 8.015, 9.657], [3.835, 1.949, 5.113], [0.667, 4.243, 6.569], [4.625, 6.351, 7.457], [8.202, 0.136, 6.085], [4.425, 3.103, 7.354], [7.179, 9.641, 5.273], [0.771, 4.534, 8.167], [8.822, 2.155, 8.313], [4.677, 1.736, 8.192], [6.975, 4.12, 10.159], [8.435, 2.931, 6.946], [3.957, 8.606, 11.776], [7.626, 5.152, 12.51], [3.16, 5.49, 11.1], [3.469, 2.33, 11.196], [1.352, 7.004, 6.199], [7.817, 1.752, 5.962], [5.42, 7.312, 5.111], [9.778, 3.491, 6.246], [0.376, 0.032, 10.084], [3.579, 0.453, 5.756], [9.267, 3.256, 11.041], [2.006, 3.444, 6.136], [5.082, 7.578, 11.217], [9.753, 10.49, 5.604], [1.272, 7.04, 7.832], [4.691, 6.005, 11.336], [5.799, 8.831, 5.677], [6.476, 7.658, 12.036], [2.869, 7.014, 5.65], [2.077, 1.481, 11.496], [7.788, 0.97, 8.728], [6.238, 1.427, 8.516], [0.658, 9.84, 6.101], [8.999, 5.522, 9.184], [2.009, 0.063, 5.546], [0.572, 6.143, 10.218], [0.725, 9.852, 7.71], [8.14, 0.769, 10.311], [1.944, 8.526, 9.906], [3.978, 0.544, 7.334], [3.627, 3.347, 5.958], [9.623, 6.778, 10.001], [10.045, 0.968, 12.251], [5.976, 8.555, 7.27], [4.214, 4.76, 5.36], [7.401, 4.099, 7.469], [0.405, 7.848, 14.858], [10.042, 1.376, 16.889], [3.893, 1.994, 9.611], [7.801, 3.846, 11.546], [1.433, 5.809, 8.908], [8.832, 1.704, 11.473], [2.307, 6.7, 11.884], [0.62, 9.215, 9.191], [2.974, 3.932, 11.411], [4.566, 9.791, 5.195], [4.319, 6.324, 5.855], [9.066, 5.83, 20.574], [2.914, 5.624, 9.477], [6.861, 4.392, 24.357], [9.448, 2.639, 25.456], [4.198, 9.641, 25.448], [2.65, 4.517, 20.432], [9.45, 9.638, 25.453], [8.302, 0.892, 25.881], [5.452, 6.14, 23.872], [2.73, 6.141, 24.068], [1.614, 4.392, 24.36], [5.262, 6.099, 21.783], [3.718, 2.667, 20.229], [0.089, 2.455, 21.789], [9.448, 6.137, 25.455], [5.492, 4.394, 25.832], [7.028, 9.673, 20.512], [8.174, 7.402, 13.927], [0.242, 7.894, 25.822], [3.975, 6.1, 20.206], [8.243, 0.659, 18.729], [1.615, 7.892, 24.352], [4.463, 4.913, 16.083], [8.3, 4.392, 25.884], [6.606, 6.253, 20.255], [0.241, 4.387, 25.829], [1.433, 2.749, 20.288], [1.393, 0.925, 22.23], [9.994, 10.271, 18.349], [0.197, 9.644, 21.614], [3.986, 0.72, 21.458], [6.864, 7.887, 24.353], [7.585, 7.768, 18.455], [2.727, 2.644, 24.072], [6.435, 0.962, 22.22], [7.015, 6.598, 16.104], [9.405, 7.962, 22.084], [0.203, 2.634, 23.873], [5.123, 2.624, 21.721], [7.982, 6.138, 24.062], [6.633, 7.831, 22.224], [5.449, 2.65, 23.872], [6.865, 0.892, 24.354], [2.727, 9.642, 24.06], [7.813, 1.125, 20.624], [5.491, 0.893, 25.82], [7.61, 4.406, 20.139], [2.934, 7.846, 20.584], [8.301, 7.884, 25.881], [1.058, 4.4, 22.137], [7.977, 2.643, 24.067], [3.051, 7.895, 25.879], [6.445, 2.627, 20.165], [4.198, 2.643, 25.458], [1.414, 7.903, 22.197], [1.612, 0.891, 24.354], [9.335, 0.684, 21.889], [3.051, 0.89, 25.879], [9.658, 8.957, 19.86], [0.2, 9.643, 23.868], [5.492, 7.892, 25.825], [5.325, 9.535, 21.672], [8.009, 7.812, 20.627], [3.051, 4.395, 25.889], [4.2, 6.142, 25.458], [0.131, 6.293, 21.758], [5.45, 9.637, 23.865], [2.064, 9.689, 20.591], [8.719, 3.476, 18.418], [4.0, 4.377, 22.018], [0.207, 6.137, 23.875], [2.945, 0.712, 18.671], [0.241, 0.887, 25.827], [7.974, 9.639, 24.071], [4.977, 7.148, 17.775], [2.5, 1.103, 20.203], [5.868, 1.936, 13.911], [3.887, 2.34, 16.752], [6.26, 9.156, 15.395], [6.668, 4.854, 18.203], [0.85, 9.014, 17.439], [8.79, 9.133, 16.377], [3.247, 3.912, 16.717], [8.768, 2.604, 16.902], [0.485, 0.706, 19.768], [7.864, 8.91, 14.946], [1.468, 6.263, 20.256], [4.094, 7.84, 22.19], [2.767, 4.398, 18.369], [8.217, 10.207, 13.952], [0.794, 7.489, 16.464], [10.131, 6.437, 17.1], [9.818, 8.214, 9.273], [9.172, 3.728, 15.736], [2.315, 6.766, 16.529], [7.273, 1.968, 16.393], [6.538, 6.54, 17.721], [8.874, 3.012, 20.981], [8.937, 7.088, 11.419], [5.991, 9.779, 18.314], [1.9, 3.914, 15.702], [6.601, 4.388, 22.087], [1.461, 9.454, 12.25], [4.507, 8.953, 19.936]]}, "structure_after_r2SCAN": {"cell_angstrom": [10.5, 10.5, 31.0], "elements": "Si O Si O O Si Si O Si O O O O Si O Si O O O O Si O Si O O Si Si Si O O O O Si O O Si O O O Si O O O Si O Si O O O O O O O Si Si O O O O O O O Si Si Si O Si O O Si O O Hf Hf Hf Hf Hf O O O Hf Hf O Hf Hf O O O O O O Hf O O O O O O Hf Hf O Hf O O O O O O Hf O O O Hf O Hf O Hf Hf O O O O O Hf O Hf O O O O O Hf Hf O Hf Hf O O O O O O O O O Tc Na O O O O O Tc Tc O Tc O O O O Tc O O O O O Tc O O Na O O O O", "tags": "111100101001000000000101111000010101001010100010101100110001111111110011222122222111221121121212111112121112121222121121221212121221122121112122111111111111111111111111111111", "positions_angstrom": [[7.522, 4.927, 8.848], [4.579, 2.004, 12.222], [0.918, 0.335, 11.584], [7.534, 2.315, 12.311], [0.617, 8.298, 5.603], [5.634, 7.336, 8.283], [7.714, 6.644, 12.355], [6.863, 6.361, 8.733], [2.34, 8.269, 11.49], [8.092, 10.269, 7.679], [0.619, 5.64, 5.739], [5.155, 7.993, 9.662], [3.835, 1.949, 5.113], [0.667, 4.243, 6.569], [4.625, 6.351, 7.457], [8.202, 0.136, 6.085], [4.425, 3.103, 7.354], [7.179, 9.641, 5.273], [0.771, 4.534, 8.167], [8.822, 2.155, 8.313], [4.677, 1.736, 8.192], [6.968, 4.069, 10.116], [8.435, 2.931, 6.946], [3.93, 8.556, 11.791], [7.607, 5.039, 12.443], [3.132, 5.447, 11.091], [3.449, 2.302, 11.192], [1.352, 7.004, 6.199], [7.817, 1.752, 5.962], [5.42, 7.312, 5.111], [9.778, 3.491, 6.246], [0.356, 0.004, 10.101], [3.579, 0.453, 5.756], [9.265, 3.162, 11.0], [2.006, 3.444, 6.136], [5.042, 7.533, 11.209], [9.753, 10.49, 5.604], [1.272, 7.04, 7.832], [4.664, 5.96, 11.324], [5.799, 8.831, 5.677], [6.439, 7.578, 12.042], [2.869, 7.014, 5.65], [2.06, 1.437, 11.495], [7.788, 0.97, 8.728], [6.238, 1.427, 8.516], [0.658, 9.84, 6.101], [8.996, 5.489, 9.164], [2.009, 0.063, 5.546], [0.557, 6.144, 10.207], [0.725, 9.852, 7.71], [8.145, 0.707, 10.296], [1.931, 8.515, 9.908], [3.978, 0.544, 7.334], [3.627, 3.347, 5.958], [9.608, 6.76, 9.956], [10.018, 0.885, 12.288], [5.976, 8.555, 7.27], [4.214, 4.76, 5.36], [7.401, 4.099, 7.469], [0.453, 7.055, 14.423], [10.193, 0.735, 16.675], [3.884, 1.975, 9.611], [7.791, 3.736, 11.482], [1.427, 5.807, 8.901], [8.832, 1.623, 11.466], [2.284, 6.661, 11.868], [0.61, 9.205, 9.183], [2.924, 3.896, 11.396], [4.566, 9.791, 5.195], [4.319, 6.324, 5.855], [8.739, 4.879, 20.049], [2.902, 5.609, 9.473], [6.5, 3.415, 23.812], [9.087, 1.662, 24.91], [3.836, 8.664, 24.903], [2.389, 3.59, 19.786], [9.089, 8.662, 24.908], [7.94, -0.085, 25.336], [5.09, 5.163, 23.327], [2.369, 5.164, 23.523], [1.253, 3.415, 23.814], [4.938, 5.152, 21.221], [3.46, 1.637, 19.635], [-0.261, 1.488, 21.226], [9.086, 5.161, 24.91], [5.131, 3.418, 25.286], [6.677, 8.7, 19.874], [8.125, 7.188, 13.876], [-0.12, 6.917, 25.276], [3.662, 5.193, 19.628], [8.094, -0.159, 18.212], [1.253, 6.915, 23.806], [4.392, 3.693, 15.481], [7.939, 3.415, 25.338], [6.293, 5.294, 19.719], [-0.12, 3.41, 25.284], [1.184, 1.835, 19.794], [1.09, -0.023, 21.706], [9.82, 9.458, 17.889], [-0.176, 8.685, 21.107], [3.594, -0.25, 21.0], [6.502, 6.91, 23.808], [7.37, 6.687, 17.797], [2.366, 1.667, 23.526], [6.073, -0.027, 21.654], [6.706, 5.459, 15.418], [9.06, 7.0, 21.507], [-0.158, 1.657, 23.328], [4.833, 1.681, 21.169], [7.621, 5.161, 23.516], [6.305, 6.89, 21.655], [5.087, 1.673, 23.327], [6.503, -0.085, 23.808], [2.366, 8.666, 23.515], [7.494, 0.148, 20.073], [5.129, -0.084, 25.275], [7.305, 3.463, 19.583], [2.576, 6.896, 20.056], [7.94, 6.908, 25.336], [0.691, 3.424, 21.609], [7.615, 1.666, 23.522], [2.69, 6.918, 25.333], [6.144, 1.67, 19.616], [3.837, 1.666, 24.913], [1.068, 6.921, 21.651], [1.25, -0.086, 23.809], [8.957, -0.283, 21.411], [2.69, -0.087, 25.334], [9.345, 8.078, 19.307], [-0.162, 8.666, 23.322], [5.13, 6.915, 25.279], [5.017, 8.559, 21.122], [7.696, 6.859, 20.033], [2.689, 3.418, 25.343], [3.838, 5.165, 24.912], [-0.194, 5.3, 21.21], [5.089, 8.66, 23.32], [1.667, 8.733, 20.055], [8.672, 2.833, 17.952], [3.674, 3.42, 21.397], [-0.155, 5.16, 23.329], [2.416, -0.239, 18.204], [-0.12, -0.09, 25.282], [7.612, 8.662, 23.526], [4.746, 6.202, 17.109], [2.162, 0.172, 19.795], [5.853, 2.094, 13.917], [3.833, 1.171, 16.362], [6.159, 8.631, 15.436], [6.374, 3.865, 17.647], [0.683, 8.102, 17.072], [8.866, 8.926, 15.917], [3.171, 2.724, 16.17], [8.976, 1.992, 16.452], [0.096, -0.108, 19.495], [7.675, 8.72, 14.704], [1.148, 5.266, 19.7], [3.758, 6.881, 21.64], [2.602, 3.343, 17.76], [7.694, 9.991, 13.629], [0.628, 6.616, 16.042], [9.797, 5.687, 16.517], [9.807, 8.203, 9.251], [9.597, 3.095, 15.366], [2.055, 5.735, 16.255], [7.533, 1.402, 15.773], [6.284, 5.516, 17.036], [8.535, 2.047, 20.444], [8.882, 7.05, 11.364], [5.342, 8.609, 17.668], [1.874, 2.627, 15.108], [6.254, 3.408, 21.547], [1.439, 9.408, 12.259], [4.113, 8.049, 19.424]]}, "run_times": ["melt and quench of 2 cells with the learned potential PET-MAD, 64 runs (174 atoms): 2,402 to 5,936 s each on 4 vCPUs (AMD EPYC, Intel Xeon).", "r²SCAN relaxation, 128 runs (174 atoms): 200 to 1,229 s each on 16 vCPUs (AMD EPYC, Intel Xeon).", "HSE06 single point, 3 runs (174 atoms): 1,116 to 1,695 s each on 16 vCPUs (Intel Xeon)."]}